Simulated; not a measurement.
{"formula": "Zr4PdGa", "space_group": "I422", "property": "plasma frequency and Fermi velocity", "method": {"name": "r²SCAN", "program": "The DFT code and BoltzTraP2 26.3.1", "known_error": "In our tests on 28 metals, its plasma frequencies missed the measured ones by 13% in the median and were mostly too high, most of all in the magnets Fe and FeSn, at 1.7 and 2.6 times the measured."}, "notes": ["BoltzTraP2 interpolated the bands from 1060 irreducible k-points. The sums over the Fermi surface are at 300 K, without spin–orbit coupling. The plasma frequency is Drude's, unscreened. All electrons are taken to have one mean free path λ, which isn't calculated. Correlations that make electrons heavier are left out."], "values": {"plasma_frequency_eV": 2.67, "rms_fermi_velocity_1e5_m_per_s": 2.27, "resistivity_times_mean_free_path_1e-16_ohm_m2": 18.3, "lowest_plasma_frequency_eV": 2.06, "highest_plasma_frequency_eV": 3.59, "resistivity_times_mean_free_path_along_best_axis_1e-16_ohm_m2": 11.9, "resistivity_times_mean_free_path_along_worst_axis_1e-16_ohm_m2": 25.1}, "structure": {"cell": {"a": 6.762, "c": 5.306}, "sites": [["Zr", "8j", 0.1556, 0.6556, 0.25], ["Pd", "2a", 0, 0, 0], ["Ga", "2b", 0, 0, 0.5]], "relaxed_in": "r²SCAN", "starting_structure": "a calculated one from the Alexandria database"}, "ground_state": {"method": "r²SCAN", "program": "dft", "energy_above_hull_meV_per_atom": 23, "magnetic_order": "none"}, "notes_on_the_results": {"notes": ["The plasma frequency is 2.06 eV in the ab plane and 3.59 along c, with a root mean square of 2.67. On their own k-mesh, these sums have 1.07 states per eV and atom at the Fermi level.", "The resistivity times λ is 25.1 × 10⁻¹⁶ Ω m² in the ab plane and 11.9 along c, with a harmonic mean of 18.3."]}, "run_times": {"this_property": ["r²SCAN single point with band energies, 2 runs (6 atoms, 360 k-points): 19 s (bands at 75 k-points) and 26 s (bands at 196 k-points) on 4 vCPUs (AMD EPYC).", "r²SCAN single point with band energies, 5 runs (6 atoms, 360 k-points): from 14 s (bands at 320 k-points) to 25 s (bands at 1,060 k-points) on 16 vCPUs (AMD EPYC), summing to 84 s.", "BoltzTraP2, band interpolation and Boltzmann transport, 4 runs (6 atoms, 6 bands): from 5 s (75 irreducible k-points) to 12 s (1,060 irreducible k-points) on 4 vCPUs (AMD EPYC), summing to 28 s.", "Together these used 27 vCPU-minutes."]}}